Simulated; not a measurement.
{"formula": "La2PdPt4Sn3", "space_group": "P-4m2", "property": "orbital make-up of the electronic states", "method": {"name": "r²SCAN, with Löwdin's projections of the states", "program": "our DFT code", "known_error": "In our tests on 61 crystals, our DFT code and VASP agreed within 0.05 eV on a centre and 1 point on a share nine times in ten, but another choice of orbitals often changes a share by 10 to 60% of itself, and typically moves a centre by 0.1 eV, or by 0.3 for an early metal's d and 0.7 for a metal's p."}, "notes": ["Our DFT code projects the states on free atoms' orbitals, made orthogonal by Löwdin's method, and our own script averages over energy, so counts and shares are approximate.", "A shell's centre is the mean energy of the middle 80% of its filled states, over all its element's atoms, and its marks are the means around their 10% and 90% points. Its count includes its share of the bonds, so a formally empty shell has one too.", "Energies are from the Fermi level, and states are counted down to −12 eV, or −17 for La 5d, Sn 5s and Sn 5p. A shell may have gaps between its marks, so its centre is a mean and needn't be a level. Weight in a distant band can pull a mark far out, and the centre too.", "Densities of states are of both spins, and are converged to about 5%, except beside narrow peaks and in dips. Those at the Fermi level are averaged over about 0.1 eV, so beside a steep edge they take in its tail.", "The rest of the states lies in shells that aren't named, such as most elements' outer s, or in no orbital, as between the atoms. Most metals' empty p shells aren't projected on, so their neighbours' counts and shares take in part of that weight.", "The d shell of La is wide enough to take in part of the neighbours' states, so its weight in the filled states and at the Fermi level can be too high.", "The f shell of La is empty in the free atom, so its count is mixed in from other states, and its weight in the filled states and at the Fermi level depends much on the projection.", "These states are calculated without spin–orbit coupling, which would split Pt 5d and Sn 5p."], "values": {"filled_shells": {"La 5d": {"electrons_per_atom": 2.0, "centre_eV": -2.63, "lower_mark_eV": -6.8, "upper_mark_eV": -0.3}, "La 4f": {"electrons_per_atom": 0.2, "centre_eV": -1.9, "lower_mark_eV": -4.5, "upper_mark_eV": -0.2}, "Pd 4d": {"electrons_per_atom": 9.3, "centre_eV": -2.6, "lower_mark_eV": -4.4, "upper_mark_eV": -1.1}, "Pt 5d": {"electrons_per_atom": 9.0, "centre_eV": -3.43, "lower_mark_eV": -4.9, "upper_mark_eV": -1.6}, "Sn 5s": {"electrons_per_atom": 1.4, "centre_eV": -8.05, "lower_mark_eV": -9.5, "upper_mark_eV": -2.3}, "Sn 5p": {"electrons_per_atom": 2.7, "centre_eV": -3.49, "lower_mark_eV": -5.7, "upper_mark_eV": -0.5}}, "states_at_the_fermi_level_per_eV_per_atom": 0.6, "mean_states_per_eV_per_atom_in_ranges_from_the_fermi_level": {"−1.5 to 0 eV": 0.62, "−0.3 to 0 eV": 0.61, "0 to 0.3 eV": 0.58, "0 to 1.5 eV": 0.51}, "shares_at_the_fermi_level_percent": {"Sn 5p": 30, "La 5d": 24, "Pt 5d": 24, "Pd 4d": 6, "La 4f": 4, "Sn 5s": 2, "the rest": 10}, "states_at_the_fermi_level_per_eV_per_atom_of_its_element": {"La 5d": 0.73, "La 4f": 0.12, "Pd 4d": 0.35, "Pt 5d": 0.36, "Sn 5s": 0.044, "Sn 5p": 0.6}}, "structure": {"cell": {"a": 4.418, "c": 11.27}, "sites": [["La", "2g", 0, 0.5, 0.2363], ["Pd", "1a", 0, 0, 0], ["Pt", "1c", 0.5, 0.5, 0.5], ["Pt", "1d", 0, 0, 0.5], ["Pt", "2g", 0, 0.5, 0.8587], ["Sn", "1b", 0.5, 0.5, 0], ["Sn", "2g", 0, 0.5, 0.629]], "relaxed_in": "r²SCAN", "starting_structure": "a calculated one from the Alexandria database"}, "ground_state": {"method": "r²SCAN", "program": "our DFT code", "energy_above_hull_meV_per_atom": 68, "magnetic_order": "none"}, "notes_on_the_results": {"notes": ["Within 1.5 eV of the Fermi level the density of states, per eV and atom and averaged over about 0.1 eV, is highest (0.85) at the lower end of that range. Within 1.5 eV of the Fermi level it is lowest (0.36) at +1.20 eV."]}, "run_times": {"this_property": ["Our DFT code, r²SCAN single point with density of states (10 atoms, 256 k-points, 1,350-point k-mesh for the density of states): 43 s on 16 vCPUs (AMD EPYC)."]}}